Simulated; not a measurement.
{"formula": "CsNiCl3", "space_group": "P6_3/mmc", "property": "a calculation that gave no result", "of": {"calculation": "magnetocrystalline anisotropy", "settings": {"functional": "r2SCAN", "self-consistent": false}}, "method": {"name": "magnetocrystalline anisotropy, for the crystal as relaxed in r²SCAN+U+rVV10 (U = 2.4 eV on Ni)", "program": "dft"}, "notes": ["The remaining notes are on the crystal's structure and ground state.", "In our tests on five chlorides and bromides, the gap in r²SCAN with a U was up to 1.5 eV too narrow.", "r²SCAN+U+rVV10 can choose the wrong magnetic order, or give one to a crystal that really has none."], "structure": {"cell": {"a": 7.114, "c": 5.914}, "sites": [["Cs", "2c", "1/3", "2/3", 0.25], ["Ni", "2a", 0, 0, 0], ["Cl", "6h", 0.845, 0.69, 0.25]], "relaxed_in": "r²SCAN+U+rVV10 (U = 2.4 eV on Ni)", "starting_structure": "a measured one from the Crystallography Open Database"}, "ground_state": {"method": "r²SCAN+U+rVV10", "program": "dft", "energy_above_hull_meV_per_atom": 0, "magnetic_order": "antiferromagnetic"}, "notes_on_the_results": {"notes": ["The anisotropy is not settled, since the spins' response to spin–orbit coupling comes out unstable. An unstable response may be the method's fault, or the calculated collinear order may be no minimum."]}, "run_times": {"this_calculation": ["r²SCAN single point with force-theorem magnetic anisotropy, stopped by an error, 3 runs (20 atoms, 16 k-points, spin-polarised): 40 to 64 s each on 16 vCPUs (AMD EPYC), summing to 2.6 min."]}}